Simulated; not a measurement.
{"series": "on α-cristobalite SiO₂(101) with 4.9 single silanols per nm²: MCl₄ binds at O–H and loses Cl as HCl", "what_changes": "the central atom M", "about": "These values are gathered from the members' own records, and the series may have further members that aren't given here. A pair of members is compared in the methods that have both. The methods disagree on it if two put it in opposite orders, each by more than any stated margin, and it's otherwise too close to tell if one is within that margin. Signs are counted likewise. A percentage is null where the mean size is within the margin. Agreement between methods doesn't show that they're right.", "quantities": [{"quantity": "the barrier from the lowest earlier minimum on the surface to the saddle, in eV", "methods_and_checks": [{"for": ["Hf", "Zr"], "about": "Plane-wave PAW DFT on slabs in the DFT code, with no zero-point terms. A learned potential proposed the structures, r²SCAN+rVV10 converged them, and any other method is a single point on those. This sort of step missed our check against measurements. Against 4 measured apparent activation energies, of silanes with silica's OH and of water with Al–CH₃, with zero-point terms added, r²SCAN+rVV10 was off by 0.27 eV on average (31% of their mean size), and too low in 2. On the same structures the error was 0.26 eV (30%) in HSE06-D3(BJ), 0.28 eV (33%) in rev-vdW-DF2, 0.48 eV (56%) in RPBE. Of 5 differences over 0.3 eV between those cases, r²SCAN+rVV10 had the right sign in 3, and was off by 0.45 eV (55%) on average. One reference was measured in supercritical CO₂, and one is our slope through two measured rates. No barrier of a metal precursor, or on a nitride, was checked. As a rough test of energies, one molecule's ligand exchanges in r²SCAN+rVV10 released this share of a whole cycle's measured heat, which includes the film's condensation: 72% for Al₂O₃. RPBE has no dispersion term, so can put a state that dispersion binds, as it does a large adsorbed molecule, far too high. The methods' agreement is therefore also counted without it."}, {"for": ["Si", "V"], "about": "Plane-wave PAW DFT on slabs in the DFT code, with no zero-point terms. A learned potential proposed the structures, r²SCAN+rVV10 converged them, and any other method is a single point on those. This sort of step missed our check against measurements. Against 4 measured apparent activation energies, of silanes with silica's OH and of water with Al–CH₃, with zero-point terms added, r²SCAN+rVV10 was off by 0.27 eV on average (31% of their mean size), and too low in 2. On the same structures the error was 0.26 eV (30%) in HSE06-D3(BJ), 0.28 eV (33%) in rev-vdW-DF2, 0.48 eV (56%) in RPBE. Of 5 differences over 0.3 eV between those cases, r²SCAN+rVV10 had the right sign in 3, and was off by 0.45 eV (55%) on average. One reference was measured in supercritical CO₂, and one is our slope through two measured rates. No barrier of a metal precursor, or on a nitride, was checked. As a rough test of energies, one molecule's ligand exchanges in r²SCAN+rVV10 released this share of a whole cycle's measured heat, which includes the film's condensation: 72% for Al₂O₃. RPBE has no dispersion term, so can put a state that dispersion binds, as it does a large adsorbed molecule, far too high. The methods' agreement is therefore also counted without it. A value “on a cluster” is a hybrid's on the slab, corrected to the named method on a cluster that is cut from it, and so isn't independent of that hybrid's."}], "members": [{"member": "Hf", "note": "No path was found."}, {"member": "Si", "r²SCAN+rVV10": 0.86, "CCSD(T) on a cluster": 0.99, "HSE06-D3(BJ)": 0.87, "rev-vdW-DF2": 0.86, "RPBE": 1.13, "ωB97M-V": 0.92}, {"member": "V", "r²SCAN+rVV10": 0.63, "CCSD(T) on a cluster": 0.73, "HSE06-D3(BJ)": 0.62, "rev-vdW-DF2": 0.6, "RPBE": 0.7, "ωB97M-V on a cluster": 0.73}, {"member": "Zr", "note": "Its own record lists a doubt. Its saddle is very loose, or another motion's.", "r²SCAN+rVV10": 0.67, "HSE06-D3(BJ)": 0.65, "rev-vdW-DF2": 0.58, "RPBE": 0.56, "ωB97M-V": 0.62}], "agreement": {"margin": 0.03, "all methods but CCSD(T) on a cluster and RPBE and ωB97M-V on a cluster": {"on_each_member's_sign": {"agree": 3, "disagree": 0}, "on_each_pair's_order": {"agree": 2, "disagree": 0, "too_close_to_tell": 1}}, "all methods": {"on_each_member's_sign": {"agree": 3, "disagree": 0}, "on_each_pair's_order": {"agree": 2, "disagree": 1}}, "HSE06-D3(BJ) against r²SCAN+rVV10": {"on_each_member's_sign": {"agree": 3, "disagree": 0}, "on_each_pair's_order": {"agree": 2, "disagree": 0, "too_close_to_tell": 1}, "mean_difference": -0.00667, "mean_absolute_difference_as_percent_of_the_mean_size": 1.9, "mean_absolute_difference_in_changes_between_members_as_percent_of_their_mean_size": 13.0}, "rev-vdW-DF2 against r²SCAN+rVV10": {"on_each_member's_sign": {"agree": 3, "disagree": 0}, "on_each_pair's_order": {"agree": 2, "disagree": 0, "too_close_to_tell": 1}, "mean_difference": -0.04, "mean_absolute_difference_as_percent_of_the_mean_size": 5.6, "mean_absolute_difference_in_changes_between_members_as_percent_of_their_mean_size": 39.1}, "ωB97M-V against r²SCAN+rVV10": {"on_each_member's_sign": {"agree": 2, "disagree": 0}, "on_each_pair's_order": {"agree": 1, "disagree": 0}, "mean_difference": 0.005, "mean_absolute_difference_as_percent_of_the_mean_size": 7.2, "mean_absolute_difference_in_changes_between_members_as_percent_of_their_mean_size": 57.9}, "RPBE against r²SCAN+rVV10": {"on_each_member's_sign": {"agree": 3, "disagree": 0}, "on_each_pair's_order": {"agree": 2, "disagree": 1}, "mean_difference": 0.0767, "mean_absolute_difference_as_percent_of_the_mean_size": 20.8, "mean_absolute_difference_in_changes_between_members_as_percent_of_their_mean_size": 165.2}, "CCSD(T) on a cluster against r²SCAN+rVV10": {"on_each_member's_sign": {"agree": 2, "disagree": 0}, "on_each_pair's_order": {"agree": 1, "disagree": 0}, "mean_difference": 0.115, "mean_absolute_difference_as_percent_of_the_mean_size": 15.4, "mean_absolute_difference_in_changes_between_members_as_percent_of_their_mean_size": 13.0}}}, {"quantity": "the largest rise on the whole way from the reactants to the products, any desorption included, in eV", "methods_and_checks": [{"for": ["Hf", "Zr"], "about": "Plane-wave PAW DFT on slabs in the DFT code, with no zero-point terms. A learned potential proposed the structures, r²SCAN+rVV10 converged them, and any other method is a single point on those. This sort of step missed our check against measurements. Against 4 measured apparent activation energies, of silanes with silica's OH and of water with Al–CH₃, with zero-point terms added, r²SCAN+rVV10 was off by 0.27 eV on average (31% of their mean size), and too low in 2. On the same structures the error was 0.26 eV (30%) in HSE06-D3(BJ), 0.28 eV (33%) in rev-vdW-DF2, 0.48 eV (56%) in RPBE. Of 5 differences over 0.3 eV between those cases, r²SCAN+rVV10 had the right sign in 3, and was off by 0.45 eV (55%) on average. One reference was measured in supercritical CO₂, and one is our slope through two measured rates. No barrier of a metal precursor, or on a nitride, was checked. As a rough test of energies, one molecule's ligand exchanges in r²SCAN+rVV10 released this share of a whole cycle's measured heat, which includes the film's condensation: 72% for Al₂O₃. RPBE has no dispersion term, so can put a state that dispersion binds, as it does a large adsorbed molecule, far too high. The methods' agreement is therefore also counted without it."}, {"for": ["Si", "V"], "about": "Plane-wave PAW DFT on slabs in the DFT code, with no zero-point terms. A learned potential proposed the structures, r²SCAN+rVV10 converged them, and any other method is a single point on those. This sort of step missed our check against measurements. Against 4 measured apparent activation energies, of silanes with silica's OH and of water with Al–CH₃, with zero-point terms added, r²SCAN+rVV10 was off by 0.27 eV on average (31% of their mean size), and too low in 2. On the same structures the error was 0.26 eV (30%) in HSE06-D3(BJ), 0.28 eV (33%) in rev-vdW-DF2, 0.48 eV (56%) in RPBE. Of 5 differences over 0.3 eV between those cases, r²SCAN+rVV10 had the right sign in 3, and was off by 0.45 eV (55%) on average. One reference was measured in supercritical CO₂, and one is our slope through two measured rates. No barrier of a metal precursor, or on a nitride, was checked. As a rough test of energies, one molecule's ligand exchanges in r²SCAN+rVV10 released this share of a whole cycle's measured heat, which includes the film's condensation: 72% for Al₂O₃. RPBE has no dispersion term, so can put a state that dispersion binds, as it does a large adsorbed molecule, far too high. The methods' agreement is therefore also counted without it. A value “on a cluster” is a hybrid's on the slab, corrected to the named method on a cluster that is cut from it, and so isn't independent of that hybrid's."}], "members": [{"member": "Hf", "note": "No path was found."}, {"member": "Si", "r²SCAN+rVV10": 0.86, "CCSD(T) on a cluster": 0.99, "HSE06-D3(BJ)": 0.87, "rev-vdW-DF2": 0.86, "RPBE": 1.38, "ωB97M-V": 0.92}, {"member": "V", "r²SCAN+rVV10": 0.65, "CCSD(T) on a cluster": 0.73, "HSE06-D3(BJ)": 0.62, "rev-vdW-DF2": 0.6, "RPBE": 0.94, "ωB97M-V on a cluster": 0.73}, {"member": "Zr", "note": "Its own record lists a doubt.", "r²SCAN+rVV10": 0.75, "HSE06-D3(BJ)": 0.72, "rev-vdW-DF2": 0.65, "RPBE": 0.75, "ωB97M-V": 0.65}], "agreement": {"margin": 0.03, "all methods but CCSD(T) on a cluster and RPBE and ωB97M-V on a cluster": {"on_each_member's_sign": {"agree": 3, "disagree": 0}, "on_each_pair's_order": {"agree": 3, "disagree": 0}}, "all methods": {"on_each_member's_sign": {"agree": 3, "disagree": 0}, "on_each_pair's_order": {"agree": 2, "disagree": 1}}, "HSE06-D3(BJ) against r²SCAN+rVV10": {"on_each_member's_sign": {"agree": 3, "disagree": 0}, "on_each_pair's_order": {"agree": 3, "disagree": 0}, "mean_difference": -0.0167, "mean_absolute_difference_as_percent_of_the_mean_size": 3.1, "mean_absolute_difference_in_changes_between_members_as_percent_of_their_mean_size": 19.0}, "rev-vdW-DF2 against r²SCAN+rVV10": {"on_each_member's_sign": {"agree": 3, "disagree": 0}, "on_each_pair's_order": {"agree": 3, "disagree": 0}, "mean_difference": -0.05, "mean_absolute_difference_as_percent_of_the_mean_size": 6.6, "mean_absolute_difference_in_changes_between_members_as_percent_of_their_mean_size": 47.6}, "ωB97M-V against r²SCAN+rVV10": {"on_each_member's_sign": {"agree": 2, "disagree": 0}, "on_each_pair's_order": {"agree": 1, "disagree": 0}, "mean_difference": -0.02, "mean_absolute_difference_as_percent_of_the_mean_size": 9.9, "mean_absolute_difference_in_changes_between_members_as_percent_of_their_mean_size": 145.5}, "RPBE against r²SCAN+rVV10": {"on_each_member's_sign": {"agree": 3, "disagree": 0}, "on_each_pair's_order": {"agree": 2, "disagree": 1}, "mean_difference": 0.27, "mean_absolute_difference_as_percent_of_the_mean_size": 35.8, "mean_absolute_difference_in_changes_between_members_as_percent_of_their_mean_size": 247.6}, "CCSD(T) on a cluster against r²SCAN+rVV10": {"on_each_member's_sign": {"agree": 2, "disagree": 0}, "on_each_pair's_order": {"agree": 1, "disagree": 0}, "mean_difference": 0.105, "mean_absolute_difference_as_percent_of_the_mean_size": 13.9, "mean_absolute_difference_in_changes_between_members_as_percent_of_their_mean_size": 23.8}}}, {"quantity": "the saddle's energy from the gas, in eV", "methods_and_checks": [{"for": ["Hf", "Zr"], "about": "Plane-wave PAW DFT on slabs in the DFT code, with no zero-point terms. A learned potential proposed the structures, r²SCAN+rVV10 converged them, and any other method is a single point on those. This sort of step missed our check against measurements. Against 4 measured apparent activation energies, of silanes with silica's OH and of water with Al–CH₃, with zero-point terms added, r²SCAN+rVV10 was off by 0.27 eV on average (31% of their mean size), and too low in 2. On the same structures the error was 0.26 eV (30%) in HSE06-D3(BJ), 0.28 eV (33%) in rev-vdW-DF2, 0.48 eV (56%) in RPBE. Of 5 differences over 0.3 eV between those cases, r²SCAN+rVV10 had the right sign in 3, and was off by 0.45 eV (55%) on average. One reference was measured in supercritical CO₂, and one is our slope through two measured rates. No barrier of a metal precursor, or on a nitride, was checked. As a rough test of energies, one molecule's ligand exchanges in r²SCAN+rVV10 released this share of a whole cycle's measured heat, which includes the film's condensation: 72% for Al₂O₃. RPBE has no dispersion term, so can put a state that dispersion binds, as it does a large adsorbed molecule, far too high. The methods' agreement is therefore also counted without it."}, {"for": ["Si", "V"], "about": "Plane-wave PAW DFT on slabs in the DFT code, with no zero-point terms. A learned potential proposed the structures, r²SCAN+rVV10 converged them, and any other method is a single point on those. This sort of step missed our check against measurements. Against 4 measured apparent activation energies, of silanes with silica's OH and of water with Al–CH₃, with zero-point terms added, r²SCAN+rVV10 was off by 0.27 eV on average (31% of their mean size), and too low in 2. On the same structures the error was 0.26 eV (30%) in HSE06-D3(BJ), 0.28 eV (33%) in rev-vdW-DF2, 0.48 eV (56%) in RPBE. Of 5 differences over 0.3 eV between those cases, r²SCAN+rVV10 had the right sign in 3, and was off by 0.45 eV (55%) on average. One reference was measured in supercritical CO₂, and one is our slope through two measured rates. No barrier of a metal precursor, or on a nitride, was checked. As a rough test of energies, one molecule's ligand exchanges in r²SCAN+rVV10 released this share of a whole cycle's measured heat, which includes the film's condensation: 72% for Al₂O₃. RPBE has no dispersion term, so can put a state that dispersion binds, as it does a large adsorbed molecule, far too high. The methods' agreement is therefore also counted without it. A value “on a cluster” is a hybrid's on the slab, corrected to the named method on a cluster that is cut from it, and so isn't independent of that hybrid's."}], "members": [{"member": "Hf", "note": "No path was found."}, {"member": "Si", "r²SCAN+rVV10": 0.45, "CCSD(T) on a cluster": 0.54, "HSE06-D3(BJ)": 0.38, "rev-vdW-DF2": 0.51, "RPBE": 1.38, "ωB97M-V": 0.47}, {"member": "V", "r²SCAN+rVV10": -0.02, "HSE06-D3(BJ)": -0.1, "rev-vdW-DF2": 0.09, "RPBE": 0.94, "ωB97M-V on a cluster": -0.02}, {"member": "Zr", "note": "Its own record lists a doubt. Its saddle is very loose, or another motion's.", "r²SCAN+rVV10": -0.51, "HSE06-D3(BJ)": -0.58, "rev-vdW-DF2": -0.36, "RPBE": 0.75, "ωB97M-V": -0.62}], "agreement": {"margin": 0.03, "all methods but CCSD(T) on a cluster and RPBE and ωB97M-V on a cluster": {"on_each_member's_sign": {"agree": 2, "disagree": 1}, "on_each_pair's_order": {"agree": 3, "disagree": 0}}, "all methods": {"on_each_member's_sign": {"agree": 1, "disagree": 2}, "on_each_pair's_order": {"agree": 3, "disagree": 0}}, "HSE06-D3(BJ) against r²SCAN+rVV10": {"on_each_member's_sign": {"agree": 2, "disagree": 0, "too_close_to_tell": 1}, "on_each_pair's_order": {"agree": 3, "disagree": 0}, "mean_difference": -0.0733, "mean_absolute_difference_as_percent_of_the_mean_size": 22.4, "mean_absolute_difference_in_changes_between_members_as_percent_of_their_mean_size": 1.0}, "rev-vdW-DF2 against r²SCAN+rVV10": {"on_each_member's_sign": {"agree": 2, "disagree": 0, "too_close_to_tell": 1}, "on_each_pair's_order": {"agree": 3, "disagree": 0}, "mean_difference": 0.107, "mean_absolute_difference_as_percent_of_the_mean_size": 32.7, "mean_absolute_difference_in_changes_between_members_as_percent_of_their_mean_size": 9.4}, "ωB97M-V against r²SCAN+rVV10": {"on_each_member's_sign": {"agree": 2, "disagree": 0}, "on_each_pair's_order": {"agree": 1, "disagree": 0}, "mean_difference": -0.045, "mean_absolute_difference_as_percent_of_the_mean_size": 13.5, "mean_absolute_difference_in_changes_between_members_as_percent_of_their_mean_size": 13.5}, "RPBE against r²SCAN+rVV10": {"on_each_member's_sign": {"agree": 1, "disagree": 1, "too_close_to_tell": 1}, "on_each_pair's_order": {"agree": 3, "disagree": 0}, "mean_difference": 1.05, "mean_absolute_difference_as_percent_of_the_mean_size": 321.4, "mean_absolute_difference_in_changes_between_members_as_percent_of_their_mean_size": 34.4}}}, {"quantity": "the adsorption energy, in eV", "methods_and_checks": [{"for": ["Hf", "Zr"], "about": "Plane-wave PAW DFT on slabs in the DFT code, with no zero-point terms. A learned potential proposed the structures, r²SCAN+rVV10 converged them, and any other method is a single point on those. This sort of step missed our check against measurements. Against 4 measured apparent activation energies, of silanes with silica's OH and of water with Al–CH₃, with zero-point terms added, r²SCAN+rVV10 was off by 0.27 eV on average (31% of their mean size), and too low in 2. On the same structures the error was 0.26 eV (30%) in HSE06-D3(BJ), 0.28 eV (33%) in rev-vdW-DF2, 0.48 eV (56%) in RPBE. Of 5 differences over 0.3 eV between those cases, r²SCAN+rVV10 had the right sign in 3, and was off by 0.45 eV (55%) on average. One reference was measured in supercritical CO₂, and one is our slope through two measured rates. No barrier of a metal precursor, or on a nitride, was checked. As a rough test of energies, one molecule's ligand exchanges in r²SCAN+rVV10 released this share of a whole cycle's measured heat, which includes the film's condensation: 72% for Al₂O₃. RPBE has no dispersion term, so can put a state that dispersion binds, as it does a large adsorbed molecule, far too high. The methods' agreement is therefore also counted without it."}, {"for": ["Si", "V"], "about": "Plane-wave PAW DFT on slabs in the DFT code, with no zero-point terms. A learned potential proposed the structures, r²SCAN+rVV10 converged them, and any other method is a single point on those. This sort of step missed our check against measurements. Against 4 measured apparent activation energies, of silanes with silica's OH and of water with Al–CH₃, with zero-point terms added, r²SCAN+rVV10 was off by 0.27 eV on average (31% of their mean size), and too low in 2. On the same structures the error was 0.26 eV (30%) in HSE06-D3(BJ), 0.28 eV (33%) in rev-vdW-DF2, 0.48 eV (56%) in RPBE. Of 5 differences over 0.3 eV between those cases, r²SCAN+rVV10 had the right sign in 3, and was off by 0.45 eV (55%) on average. One reference was measured in supercritical CO₂, and one is our slope through two measured rates. No barrier of a metal precursor, or on a nitride, was checked. As a rough test of energies, one molecule's ligand exchanges in r²SCAN+rVV10 released this share of a whole cycle's measured heat, which includes the film's condensation: 72% for Al₂O₃. RPBE has no dispersion term, so can put a state that dispersion binds, as it does a large adsorbed molecule, far too high. The methods' agreement is therefore also counted without it. A value “on a cluster” is a hybrid's on the slab, corrected to the named method on a cluster that is cut from it, and so isn't independent of that hybrid's."}], "members": [{"member": "Hf", "r²SCAN+rVV10": -1.19, "HSE06-D3(BJ)": -1.22, "rev-vdW-DF2": -0.92, "RPBE": 0.2, "ωB97M-V": -1.24}, {"member": "Si", "r²SCAN+rVV10": -0.41, "CCSD(T) on a cluster": -0.45, "HSE06-D3(BJ)": -0.49, "rev-vdW-DF2": -0.35, "RPBE": 0.25, "ωB97M-V": -0.45}, {"member": "V", "r²SCAN+rVV10": -0.65, "HSE06-D3(BJ)": -0.72, "rev-vdW-DF2": -0.51, "RPBE": 0.24, "ωB97M-V on a cluster": -0.75}, {"member": "Zr", "note": "Its own record lists a doubt.", "r²SCAN+rVV10": -1.18, "HSE06-D3(BJ)": -1.22, "rev-vdW-DF2": -0.94, "RPBE": 0.19, "ωB97M-V": -1.24}], "agreement": {"margin": 0.03, "all methods but RPBE and CCSD(T) on a cluster and ωB97M-V on a cluster": {"on_each_member's_sign": {"agree": 4, "disagree": 0}, "on_each_pair's_order": {"agree": 5, "disagree": 0, "too_close_to_tell": 1}}, "all methods": {"on_each_member's_sign": {"agree": 0, "disagree": 4}, "on_each_pair's_order": {"agree": 4, "disagree": 0, "too_close_to_tell": 2}}, "HSE06-D3(BJ) against r²SCAN+rVV10": {"on_each_member's_sign": {"agree": 4, "disagree": 0}, "on_each_pair's_order": {"agree": 5, "disagree": 0, "too_close_to_tell": 1}, "mean_difference": -0.055, "mean_absolute_difference_as_percent_of_the_mean_size": 6.4, "mean_absolute_difference_in_changes_between_members_as_percent_of_their_mean_size": 6.3}, "rev-vdW-DF2 against r²SCAN+rVV10": {"on_each_member's_sign": {"agree": 4, "disagree": 0}, "on_each_pair's_order": {"agree": 5, "disagree": 0, "too_close_to_tell": 1}, "mean_difference": 0.177, "mean_absolute_difference_as_percent_of_the_mean_size": 20.7, "mean_absolute_difference_in_changes_between_members_as_percent_of_their_mean_size": 25.4}, "ωB97M-V against r²SCAN+rVV10": {"on_each_member's_sign": {"agree": 3, "disagree": 0}, "on_each_pair's_order": {"agree": 2, "disagree": 0, "too_close_to_tell": 1}, "mean_difference": -0.05, "mean_absolute_difference_as_percent_of_the_mean_size": 5.4, "mean_absolute_difference_in_changes_between_members_as_percent_of_their_mean_size": 2.6}, "RPBE against r²SCAN+rVV10": {"on_each_member's_sign": {"agree": 0, "disagree": 4}, "on_each_pair's_order": {"agree": 4, "disagree": 0, "too_close_to_tell": 2}, "mean_difference": 1.08, "mean_absolute_difference_as_percent_of_the_mean_size": 125.7, "mean_absolute_difference_in_changes_between_members_as_percent_of_their_mean_size": 93.0}}}, {"quantity": "the reaction energy, in eV", "methods_and_checks": [{"for": ["Hf", "Zr"], "about": "Plane-wave PAW DFT on slabs in the DFT code, with no zero-point terms. A learned potential proposed the structures, r²SCAN+rVV10 converged them, and any other method is a single point on those. This sort of step missed our check against measurements. Against 4 measured apparent activation energies, of silanes with silica's OH and of water with Al–CH₃, with zero-point terms added, r²SCAN+rVV10 was off by 0.27 eV on average (31% of their mean size), and too low in 2. On the same structures the error was 0.26 eV (30%) in HSE06-D3(BJ), 0.28 eV (33%) in rev-vdW-DF2, 0.48 eV (56%) in RPBE. Of 5 differences over 0.3 eV between those cases, r²SCAN+rVV10 had the right sign in 3, and was off by 0.45 eV (55%) on average. One reference was measured in supercritical CO₂, and one is our slope through two measured rates. No barrier of a metal precursor, or on a nitride, was checked. As a rough test of energies, one molecule's ligand exchanges in r²SCAN+rVV10 released this share of a whole cycle's measured heat, which includes the film's condensation: 72% for Al₂O₃. RPBE has no dispersion term, so can put a state that dispersion binds, as it does a large adsorbed molecule, far too high. The methods' agreement is therefore also counted without it."}, {"for": ["Si", "V"], "about": "Plane-wave PAW DFT on slabs in the DFT code, with no zero-point terms. A learned potential proposed the structures, r²SCAN+rVV10 converged them, and any other method is a single point on those. This sort of step missed our check against measurements. Against 4 measured apparent activation energies, of silanes with silica's OH and of water with Al–CH₃, with zero-point terms added, r²SCAN+rVV10 was off by 0.27 eV on average (31% of their mean size), and too low in 2. On the same structures the error was 0.26 eV (30%) in HSE06-D3(BJ), 0.28 eV (33%) in rev-vdW-DF2, 0.48 eV (56%) in RPBE. Of 5 differences over 0.3 eV between those cases, r²SCAN+rVV10 had the right sign in 3, and was off by 0.45 eV (55%) on average. One reference was measured in supercritical CO₂, and one is our slope through two measured rates. No barrier of a metal precursor, or on a nitride, was checked. As a rough test of energies, one molecule's ligand exchanges in r²SCAN+rVV10 released this share of a whole cycle's measured heat, which includes the film's condensation: 72% for Al₂O₃. RPBE has no dispersion term, so can put a state that dispersion binds, as it does a large adsorbed molecule, far too high. The methods' agreement is therefore also counted without it. A value “on a cluster” is a hybrid's on the slab, corrected to the named method on a cluster that is cut from it, and so isn't independent of that hybrid's."}], "members": [{"member": "Hf", "r²SCAN+rVV10": -0.65, "HSE06-D3(BJ)": -0.73, "rev-vdW-DF2": -0.51, "RPBE": 0.16, "ωB97M-V": -0.75}, {"member": "Si", "r²SCAN+rVV10": -0.48, "CCSD(T) on a cluster": -0.59, "HSE06-D3(BJ)": -0.56, "rev-vdW-DF2": -0.41, "RPBE": -0.06, "ωB97M-V": -0.52}, {"member": "V", "note": "In RPBE another of its products lies lower.", "r²SCAN+rVV10": -0.23, "HSE06-D3(BJ)": -0.33, "rev-vdW-DF2": -0.1, "RPBE": 0.5}, {"member": "Zr", "note": "Its own record lists a doubt.", "r²SCAN+rVV10": -0.62, "HSE06-D3(BJ)": -0.72, "rev-vdW-DF2": -0.49, "RPBE": 0.16, "ωB97M-V": -0.74}], "agreement": {"margin": 0.03, "all methods but RPBE and CCSD(T) on a cluster": {"on_each_member's_sign": {"agree": 4, "disagree": 0}, "on_each_pair's_order": {"agree": 5, "disagree": 0, "too_close_to_tell": 1}}, "all methods": {"on_each_member's_sign": {"agree": 1, "disagree": 3}, "on_each_pair's_order": {"agree": 3, "disagree": 2, "too_close_to_tell": 1}}, "HSE06-D3(BJ) against r²SCAN+rVV10": {"on_each_member's_sign": {"agree": 4, "disagree": 0}, "on_each_pair's_order": {"agree": 5, "disagree": 0, "too_close_to_tell": 1}, "mean_difference": -0.09, "mean_absolute_difference_as_percent_of_the_mean_size": 18.2, "mean_absolute_difference_in_changes_between_members_as_percent_of_their_mean_size": 5.7}, "rev-vdW-DF2 against r²SCAN+rVV10": {"on_each_member's_sign": {"agree": 4, "disagree": 0}, "on_each_pair's_order": {"agree": 5, "disagree": 0, "too_close_to_tell": 1}, "mean_difference": 0.118, "mean_absolute_difference_as_percent_of_the_mean_size": 23.7, "mean_absolute_difference_in_changes_between_members_as_percent_of_their_mean_size": 15.0}, "ωB97M-V against r²SCAN+rVV10": {"on_each_member's_sign": {"agree": 3, "disagree": 0}, "on_each_pair's_order": {"agree": 2, "disagree": 0, "too_close_to_tell": 1}, "mean_difference": -0.0867, "mean_absolute_difference_as_percent_of_the_mean_size": 14.9, "mean_absolute_difference_in_changes_between_members_as_percent_of_their_mean_size": 47.1}, "RPBE against r²SCAN+rVV10": {"on_each_member's_sign": {"agree": 1, "disagree": 3}, "on_each_pair's_order": {"agree": 3, "disagree": 2, "too_close_to_tell": 1}, "mean_difference": 0.685, "mean_absolute_difference_as_percent_of_the_mean_size": 138.4, "mean_absolute_difference_in_changes_between_members_as_percent_of_their_mean_size": 87.1}}}]}